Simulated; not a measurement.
{"formula": "Ag3Sn2Ge3P6", "space_group": "I-43m", "property": "point defect", "of": {"defect": "P vacancy"}, "method": {"name": "DD-RSH-CAM supercell at one k-point, with the atoms held where r²SCAN left them after a search in PBEsol, and corrected for its size", "program": "VASP 6.6.1, with our DFT code for the band gap and the permittivities, and pydefect 0.10.1 for the correction", "known_error": "This sort of defect wasn't checked systematically, but donors' levels deeper than 0.1 eV were 0.4 eV from measured ones on average, and anion vacancies' 0.2 eV."}, "notes": ["Those differ slightly, which adds to the error of any difference between the runs, and can by itself fail a check.", "Charges from +3 to −3 were calculated, in a supercell of 56 atoms whose images lie 10.5 Å apart. There, at one mean-value k-point, away from Γ, VASP relaxed 14 defect structures with PBEsol, and then, with r²SCAN, the best at each charge that the defect held. A relaxation stops, often at its first step in the second functional, once it is predicted to gain under 4 meV more in the first or 8 meV in the second, and that gain is counted. One that runs out of steps may have up to 50 meV left. The size correction (after Kumagai and Oba) uses a static permittivity of 19.5, from our DFT code's perturbation theory with r²SCAN. That functional gives this crystal a direct gap of only 0.35 eV, so the permittivity is a rough one, from a coarse k-mesh that avoids the points of high symmetry."], "caution": "Some of these results are doubtful; see the notes after them.", "structure": {"cell": {"a": 10.541}, "sites": [["Ag", "12e", 0.1941, 0, 0], ["Sn", "8c", 0.2064, 0.2064, 0.2064], ["Ge", "12d", 0.25, 0.5, 0], ["P", "24g", 0.1253, 0.1253, 0.6341]], "relaxed_in": "r²SCAN", "starting_structure": "a measured one from the Crystallography Open Database"}, "values": {"host_band_gap_eV": 0.4, "stable_charges": null, "transition_levels": [{"charges": "0/-1", "above_valence_band_eV": null, "below_conduction_band_eV": null}, {"charges": "-1/-2", "above_valence_band_eV": null, "below_conduction_band_eV": null}, {"charges": "-2/-3", "above_valence_band_eV": null, "below_conduction_band_eV": null}]}, "ground_state": {"method": "r²SCAN", "program": "our DFT code", "energy_above_hull_meV_per_atom": 0, "magnetic_order": "none"}, "notes_on_the_results": {"notes": ["VASP then ran DD-RSH-CAM on two of the defect's structures and on the perfect cell, with the atoms held. Those are the states that were stable in r²SCAN or might become so, and the hybrid hasn't tested any other charge. The valence-band top is the perfect cell's highest level, moved by r²SCAN's step from its k-point to the true top, and the gap of 0.4 eV is DD-RSH-CAM's by our DFT code. These values leave out spin–orbit coupling, which hardly changes the ground state's gap. DD-RSH-CAM's share of exact exchange falls from 100% at short range to 5% at long range, which is the inverse of the crystal's electronic permittivity, and is half way between at 0.4 Å.", "A carrier that is widely spread in r²SCAN isn't shown to be localised in the hybrid. In so small a cell its exchange with itself and the size correction then make its level too deep, so that isn't settled. In our tests such acceptors came out 0.15 to 0.35 eV deeper than measured.", "As the Fermi level rises through the gap, the defect's charge seems to go from 0 to −1, then −2, then −3. (0/−1) isn't settled: at a charge of 0, a further hole may well be held like the one before it, but this method can't show by how much. (−1/−2) isn't settled: at a charge of −1, a further hole may well be held like the one before it, but this method can't show by how much. (−2/−3) isn't settled, and came out 0.39 eV above the valence-band top and 0.01 eV below the conduction-band bottom. It isn't known whether the defect can turn positive.", "Counting from the valence-band top, the study from r²SCAN's energies, in HSE06's gap of 0.5 eV, has (0/−1) shallow, about 0.023 eV from the valence-band top by a hydrogen-like model; (−1/−2) shallow, about 0.092 eV from the valence-band top by a hydrogen-like model; (−2/−3) shallow, about 0.21 eV from the valence-band top by a hydrogen-like model.", "At a charge of −2, with one unpaired electron, its 2 nearest Ge (at first 2.34 Å away) move about 0.35 Å inwards, its nearest Ag (at first 2.60 Å away) moves about 0.2 Å outwards, and its nearest Sn (at first 2.62 Å away) moves about 0.45 Å inwards. At a charge of −3, its 2 nearest Ge (at first 2.34 Å away) move about 0.35 Å inwards, its nearest Ag (at first 2.60 Å away) moves about 0.05 Å outwards, and its nearest Sn (at first 2.62 Å away) moves about 0.55 Å inwards, and 3 atoms have between them formed 2 Ge–Sn bonds of 3.10 Å.", "That near the conduction-band bottom, and at so high a charge, (−2/−3) may not lie in the gap at all, given the error of the correction for the cell's size.", "The remaining notes are on the crystal's structure and ground state.", "The ground state's band edges weren't searched for again with spin–orbit coupling, so its gap with that may be too wide.", "In r²SCAN, a gap as narrow as this crystal's is often half the real one, or less."]}, "run_times": {"this_property": ["Our DFT code, r²SCAN DFPT permittivity and Born charges with their ground state (28 atoms, 4×4×4 k-mesh, further k-points of its own for the field's response): 3.8 min on 16 vCPUs (AMD EPYC).", "Our DFT code, RPA@r²SCAN dielectric matrix at one q-point with its ground state (28 atoms, 1 k-point, 2,443 empty bands, 100 eV screening cutoff): 76 s on 16 vCPUs (AMD EPYC).", "Our DFT code, DD-RSH-CAM single point (28 atoms, 3×3×3 k-mesh): 3.0 min on 16 vCPUs (AMD EPYC).", "Our DFT code, DD-RSH-CAM's screened stand-in single point with band energies (28 atoms, 3×3×3 k-mesh, bands at 4 k-points): 3.6 min on 32 vCPUs (AMD EPYC).", "Our DFT code, r²SCAN single point (28 atoms, 3×3×3 k-mesh): 25 s on 4 vCPUs (AMD EPYC).", "Our DFT code, HSE06 single point with band energies (28 atoms, 3×3×3 k-mesh, bands at 4 k-points): 2.5 min on 32 vCPUs (AMD EPYC).", "Our DFT code, r²SCAN single point with band energies (28 atoms, 32 k-points, bands at 4 k-points): 43 s on 4 vCPUs (AMD EPYC).", "Our DFT code, r²SCAN DFPT permittivity and Born charges with their ground state (28 atoms, 3×3×3 k-mesh): 13 min on 16 vCPUs (AMD EPYC).", "Our DFT code, r²SCAN DFPT Γ-point phonons with their ground state (28 atoms, 3×3×3 k-mesh): 43 min on 16 vCPUs (AMD EPYC).", "pydefect, finite-size charge corrections, 17 runs: 2 to 3 s each on 4 vCPUs, summing to 46 s.", "Its runs, timed or not, include those on the perfect crystal, and the semilocal search for the defect's structures."]}}